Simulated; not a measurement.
{"formula": "Mg7ZnIn12", "space_group": "P-1", "property": "electric field gradients and quadrupole couplings", "method": {"name": "r²SCAN", "program": "dft", "known_error": "In our tests on 74 crystals, 83 quadrupole couplings of various elements lay typically 10% from the measured ones, and within 25% four times in five, though small ones can be far off."}, "notes": ["The gradients are for atoms at rest. Vzz is the tensor's principal value of largest size. A coupling is the size of eQVzz/h, for the isotope's tabulated quadrupole moment Q (Stone, IAEA, INDC(NDS)-0833, 2021). A site's number counts its element's sites in the structure's order.", "Spin–orbit coupling is left out, which can move the gradients at and beside In. In our tests it moved some heavy elements' by next to nothing, and Bi's in Bi₂Se₃ by over half.", "The remaining notes are on the crystal's structure and ground state.", "The crystal's structure is within 0.1 Å of space group R-3."], "caution": "Some of these results are doubtful; see the notes after them.", "structure": {"cell": {"a": 5.938, "b": 9.953, "c": 9.966, "alpha": 116.04, "beta": 101.22, "gamma": 101.92}, "sites": [["Mg", "1a", 0, 0, 0], ["Mg", "2i", 0.1614, 0.7754, 0.7116], ["Mg", "2i", 0.3852, 0.9355, 0.2238], ["Mg", "2i", 0.4493, 0.2886, 0.0637], ["Zn", "1d", 0.5, 0, 0], ["In", "2i", 0.018, 0.6393, 0.9241], ["In", "2i", 0.0934, 0.0757, 0.7149], ["In", "2i", 0.1744, 0.4452, 0.624], ["In", "2i", 0.273, 0.8224, 0.4461], ["In", "2i", 0.378, 0.2845, 0.3603], ["In", "2i", 0.4511, 0.6247, 0.1802]], "relaxed_in": "r²SCAN", "starting_structure": "a calculated one from the Alexandria database"}, "values": {"sites": {"Mg1": {"Vzz_1e21_V_per_m2": -0.55, "asymmetry": 0.05, "isotope": "25Mg", "quadrupole_coupling_size_MHz": 2.62, "highest_NQR_line_MHz": 0.786}, "Mg2": {"Vzz_1e21_V_per_m2": -0.45, "asymmetry": 0.38, "isotope": "25Mg", "quadrupole_coupling_size_MHz": 2.18, "highest_NQR_line_MHz": 0.636}, "Mg3": {"Vzz_1e21_V_per_m2": -0.48, "asymmetry": 0.44, "isotope": "25Mg", "quadrupole_coupling_size_MHz": 2.31, "highest_NQR_line_MHz": 0.67}, "Mg4": {"Vzz_1e21_V_per_m2": -0.45, "asymmetry": 0.46, "isotope": "25Mg", "quadrupole_coupling_size_MHz": 2.17, "highest_NQR_line_MHz": 0.626}, "Zn": {"Vzz_1e21_V_per_m2": null}, "In1": {"Vzz_1e21_V_per_m2": -7.41, "asymmetry": 0.38, "Vzz_axis": "towards a neighbouring Mg", "isotope": "115In", "quadrupole_coupling_size_MHz": 138, "highest_NQR_line_MHz": 22.8}, "In2": {"Vzz_1e21_V_per_m2": -7.28, "asymmetry": 0.37, "Vzz_axis": "towards a neighbouring Mg", "isotope": "115In", "quadrupole_coupling_size_MHz": 136, "highest_NQR_line_MHz": 22.4}, "In3": {"Vzz_1e21_V_per_m2": -6.38, "asymmetry": 0.43, "Vzz_axis": "towards a neighbouring Mg", "isotope": "115In", "quadrupole_coupling_size_MHz": 119, "highest_NQR_line_MHz": 19.6}, "In4": {"Vzz_1e21_V_per_m2": -6.44, "asymmetry": 0.36, "Vzz_axis": "along c (towards a neighbouring Mg)", "isotope": "115In", "quadrupole_coupling_size_MHz": 120, "highest_NQR_line_MHz": 19.8}, "In5": {"Vzz_1e21_V_per_m2": -7.39, "asymmetry": 0.36, "Vzz_axis": "towards a neighbouring Mg", "isotope": "115In", "quadrupole_coupling_size_MHz": 138, "highest_NQR_line_MHz": 22.7}, "In6": {"Vzz_1e21_V_per_m2": -6.27, "asymmetry": 0.46, "Vzz_axis": "along b", "isotope": "115In", "quadrupole_coupling_size_MHz": 117, "highest_NQR_line_MHz": 19.2}}}, "ground_state": {"method": "r²SCAN", "program": "dft", "energy_above_hull_meV_per_atom": 60, "magnetic_order": "none"}, "notes_on_the_results": {"notes": ["In 10²¹ V/m², Vzz comes out as +0.38 (asymmetry 0.45) at Zn. That isn't given as a value, since it changes much with the k-points.", "By Löwdin's projections, In1's p orbital along the axis of Vzz holds 0.88 electrons, and the two across it 0.73 each on average; In2's p orbital along the axis of Vzz holds 0.88 electrons, and the two across it 0.73 each on average; In5's p orbital along the axis of Vzz holds 0.88 electrons, and the two across it 0.73 each on average. These counts move charge from anions to cations, so they compare only between sites with like neighbours, and to about 0.03 electron. In our tests an imbalance of under 0.2 electron followed the gradient poorly.", "At Mg1, Mg2, Mg3 and Mg4, a coarser mesh of k-points may change the gradient by up to a quarter, or by 0.04 × 10²¹ V/m² where it is small."]}, "run_times": {"this_property": ["r²SCAN single point with electric field gradients, 2 runs (20 atoms): 44 s (225 k-points) and 86 s (432 k-points) on 16 vCPUs (Intel Xeon).", "r²SCAN single point (20 atoms, 225 k-points): 77 s on 16 vCPUs (Intel Xeon).", "Together these used 55 vCPU-minutes."]}}